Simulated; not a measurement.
{"formula": "Ca2CuZn2P3", "space_group": "P6_3/mmc", "property": "point defect", "of": {"defect": "Ca on Zn's site"}, "method": {"name": "r²SCAN supercell at one k-point, searched from several starting structures in PBEsol, corrected for its size, and set against HSE06's band edges", "program": "VASP 6.6.1, with our DFT code for the band edges and the permittivity, and pydefect 0.10.1 for the correction", "known_error": "This sort of defect wasn't checked systematically, but donors' levels deeper than 0.1 eV were 0.4 eV from measured ones on average, and anion vacancies' 0.6 eV; formation energies were 0.5 eV off for Schottky and Frenkel pairs, nearly all in halides, and a like calculation of neutral oxygen vacancies was 0.8 eV off."}, "notes": ["Charges from +2 to −2 were calculated, in a supercell of 112 atoms whose images lie 10.6 Å apart. There, at one mean-value k-point, away from Γ, VASP relaxed 15 defect structures with PBEsol, and then, with r²SCAN, the best at each charge that the defect held. A relaxation stops, often at its first step in the second functional, once it is predicted to gain under 4 meV more in the first or 8 meV in the second, and that gain is counted. One that runs out of steps may have up to 50 meV left. The size correction (after Kumagai and Oba) uses a static permittivity of 16 to 20 by axis.", "An electron that might trap itself beside it wasn't sought. Only the nearest neighbours are listed, so longer bonds may be left out."], "caution": "The crystal's structure or ground state is in some doubt; see the notes after the results.", "structure": {"cell": {"a": 4.015, "c": 21.465}, "sites": [["Ca", "4e", 0, 0, 0.1586], ["Cu", "2c", "1/3", "2/3", 0.25], ["Zn", "4f", "1/3", "2/3", 0.5424], ["P", "2d", "1/3", "2/3", 0.75], ["P", "4f", "1/3", "2/3", 0.0749]], "relaxed_in": "r²SCAN", "starting_structure": "a measured one from the Crystallography Open Database"}, "values": {"host_band_gap_eV": 0.88, "stable_charges": [0], "transition_levels": [], "formation_energy_with_fermi_level_at_valence_band_top_eV": {"0": 1.27}, "formation_energy_with_fermi_level_in_mid_gap_eV": 1.27, "growth_for_these_energies": {"favours_the_defect": "most", "chemical_potentials_from_elements_at_0_K_eV": {"Ca": -1.65, "Zn": -0.11}, "in_equilibrium_with": ["solid Ca₃Cu₂Zn₂P₄ from the Materials Project", "solid Ca₂ZnP₂ (structure by analogy)"]}, "opposite_growth": {"chemical_potentials_from_elements_at_0_K_eV": {"Ca": -2.43, "Zn": -0.32}, "in_equilibrium_with": ["solid CaZn₂P₂ from the Materials Project", "solid CaCu₄P₂ from the Materials Project"], "adds_to_formation_energy_eV": 0.57}}, "ground_state": {"method": "r²SCAN", "program": "our DFT code", "energy_above_hull_meV_per_atom": 0, "magnetic_order": "none"}, "notes_on_the_results": {"notes": ["Aligned by the mean electrostatic potential, HSE06's valence-band top lies 0.30 eV below r²SCAN's, and its conduction-band bottom 0.14 eV above r²SCAN's, whose gap is 0.44 eV with the supercell's settings. Unless it is said below, a deep level stays put while those edges move, so its depth changes by that edge's shift.", "The defect is neutral at every Fermi level, with no level in the gap.", "At a charge of 0, it has 4 P at 2.64 Å and 3 Zn at 3.00 Å, where Zn had 4 P at 2.42 to 2.52 Å and 3 Zn at 2.95 Å.", "The remaining notes are on the crystal's structure and ground state.", "In r²SCAN, a gap as narrow as this crystal's is often half the real one, or less."]}, "run_times": {"this_property": ["Our DFT code, r²SCAN single point (16 atoms, 72 k-points): 12 s on 4 vCPUs (AMD EPYC).", "Our DFT code, HSE06 single point with band energies (16 atoms, 98 k-points, bands at 1 k-point): 2.2 min on 16 vCPUs (AMD EPYC).", "Our DFT code, r²SCAN single point with band energies (16 atoms, 98 k-points, bands at 4 k-points): 12 s on 4 vCPUs (AMD EPYC).", "Our DFT code, r²SCAN DFPT Γ-point phonons, permittivity and Born charges with their ground state (16 atoms, 162 k-points, further k-points of its own for the field's response): 1.8 min on 16 vCPUs (AMD EPYC).", "pydefect, finite-size charge corrections, 12 runs: 2 to 3 s each on 4 vCPUs, summing to 29 s.", "Its runs, timed or not, include those on the perfect crystal, and any on an element, but not those behind its hull of competing phases."]}}